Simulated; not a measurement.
{"formula": "AlCrF6", "space_group": "P-31c", "property": "electric field gradients and quadrupole couplings", "method": {"name": "r²SCAN+U (U = 1 eV on Cr)", "program": "dft", "known_error": "In our tests on 74 crystals, none a known magnet or with a U, 83 quadrupole couplings lay typically 10% from the measured ones, but small ones can be far off, and in four salts with nearly degenerate d orbitals Fe's Mössbauer splittings were mostly 1.6 to 3 times too large."}, "notes": ["The gradients are for atoms at rest. Vzz is the tensor's principal value of largest size. A coupling is the size of eQVzz/h, for the isotope's tabulated quadrupole moment Q (Stone, IAEA, INDC(NDS)-0833, 2021).", "The gradients are those of the magnetic state, whose order, uneven filling of the orbitals or slight distortion can give a site a gradient or an asymmetry that the structure's symmetry forbids. Where it makes a site's atoms differ, the largest is given. An NQR line leaves out the hyperfine field of that order, which would split it.", "The remaining notes are on the crystal's structure and ground state.", "In our tests on five chlorides and bromides, the gap in r²SCAN with a U was up to 1.5 eV too narrow. We have tested no fluoride, whose gap may be several eV too narrow.", "r²SCAN+U can choose the wrong magnetic order, or give one to a crystal that really has none."], "caution": "The crystal's structure or ground state is in some doubt; see the notes after the results.", "values": {"sites": {"Al": {"Vzz_1e21_V_per_m2": -0.4, "asymmetry": 0.0, "Vzz_axis": "along c", "isotope": "27Al", "quadrupole_coupling_size_MHz": 1.43, "highest_NQR_line_MHz": 0.43}, "Cr": {"Vzz_1e21_V_per_m2": -0.29, "asymmetry": 0.0, "isotope": "53Cr", "quadrupole_coupling_size_MHz": 1.04, "highest_NQR_line_MHz": 0.521}, "F": {"Vzz_1e21_V_per_m2": 12.3, "asymmetry": 0.29}}}, "structure": {"cell": {"a": 4.729, "c": 8.723}, "sites": [["Al", "2c", "1/3", "2/3", 0.25], ["Cr", "2b", 0, 0, 0], ["F", "12i", 0.0354, 0.3463, 0.1279]], "relaxed_in": "r²SCAN+U (U = 1 eV on Cr)", "starting_structure": "a calculated one from the Alexandria database"}, "ground_state": {"method": "r²SCAN+U", "program": "dft", "energy_above_hull_meV_per_atom": 26, "magnetic_order": "antiferromagnetic", "kind_of_order_is_decided_in_this_method": false}, "notes_on_the_results": {"notes": ["By Löwdin's projections, Al's p orbital along the axis of Vzz holds 0.37 electrons, and the two across it 0.36 each on average. These counts move charge from anions to cations, so they compare only between sites with like neighbours, and to about 0.03 electron. In our tests an imbalance of under 0.2 electron followed the gradient poorly.", "The remaining notes are on the crystal's structure and ground state.", "Another structure of this formula, one from Alexandria in space group R-3, lies 20 meV per atom below the crystal.", "The magnetic order is undecided, since the lowest states are too close to rank with confidence.", "The gap depends on the order: in r²SCAN+U and on the same k-points, another state, with a net moment of 3.0 μB per formula unit, has a gap that is 0.31 eV narrower."]}, "run_times": {"this_property": ["r²SCAN+U single point with electric field gradients (16 atoms, 320 k-points, spin-polarised): 12 s on 16 vCPUs (AMD EPYC).", "r²SCAN+U single point (16 atoms, 320 k-points, spin-polarised): 15 s on 16 vCPUs (AMD EPYC).", "Together these used 7.2 vCPU-minutes."]}}